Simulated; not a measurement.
{"formula": "VMoTe4", "space_group": "P-6m2", "property": "magnetic ground state among collinear orders", "method": {"name": "r²SCAN+rVV10", "program": "dft", "known_error": "On insulators without a U in our tests, it told rightly whether a magnet has a net moment or is an antiferromagnet in 124 of 135, missed measured ordered moments by 0.4 μB on average, and gave an order to 9 of 22 that really have none. Its competing phases and elements may have used any of our builds. Put on one zero, their energies agreed within 0.13 meV per atom in nine of ten, but about one magnetic run in fifty ended in another state."}, "notes": ["The moments are spins alone, and a site's is that within a sphere whose radius is about 0.4 of its atom's shortest bond.", "A label such as Te2 counts that element's sites, in the structure's order.", "The values with spin–orbit coupling rest on a further run, with no atom moved and the spins started along c. All the others leave it out."], "caution": "Some of these results are doubtful; see the notes after them.", "structure": {"cell": {"a": 3.571, "c": 14.067}, "sites": [["V", "1a", 0, 0, 0], ["Mo", "1d", "1/3", "2/3", 0.5], ["Te", "2g", 0, 0, 0.3732], ["Te", "2h", "1/3", "2/3", 0.1239]], "relaxed_in": "r²SCAN+rVV10", "starting_structure": "a calculated one from the Open Quantum Materials Database"}, "values": {"magnetic_order": "ferromagnetic", "kind_of_order_is_decided_in_this_method": false, "net_moment_μB_per_formula_unit": 1.0, "magnetisation_T": 0.075, "site_moments_μB": {"V": 1.18, "Te2": -0.11}, "with_spin_orbit": {"sizes_of_spin_moments_μB": {"V": 1.19}, "net_spin_moment_μB_per_formula_unit": 1.01}, "without_it_on_the_same_k_points": {"sizes_of_spin_moments_μB": {"V": 1.19}, "net_spin_moment_μB_per_formula_unit": 1.0}, "list_of_orders": [{"order": "spins opposed in none of the V–V pairs at 3.57 Å and all at 14.07 Å", "energy_meV_per_magnetic_atom": -0.1}, {"order": "spins opposed in none of the V–V pairs at 3.57 Å and half at 14.07 Å", "energy_meV_per_magnetic_atom": 0.0}, {"order": "parallel spins", "energy_meV_per_magnetic_atom": 0}, {"order": "spins opposed in 1/3 of the V–V pairs at 3.57 Å and none at 14.07 Å", "energy_meV_per_magnetic_atom": 37}]}, "ground_state": {"method": "r²SCAN+rVV10", "program": "dft", "energy_above_hull_meV_per_atom": 70}, "notes_on_the_results": {"notes": ["By their coarse meshes of k-points, the list's energies can be several meV off.", "The magnetic order is undecided, since the lowest states are too close to rank with confidence. One of them has opposed spins and no net moment, and the values are for another.", "No state is clearly lower than this one, of those found from eight collinear starts. The list's distances and energies, per V, are from rougher runs with fewer k-points, on the structure relaxed from parallel spins. With the full k-points, and relaxed only where that promised a gain, the best other state lies 0.1 meV per V lower. That is so slight that parallel spins are shown by convention. The list leaves out further states, from +107 up.", "Calculated moments can open a gap as narrow as this crystal's in one that is really a metal, as r²SCAN's do in TaSe₂, though a real gap may also be wider."]}}